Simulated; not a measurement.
{"material": "amorphous SiO₂/largely crystalline HfO₂ with an oxide layer of 75% Ga and 25% Eu", "family": "dipole layers between amorphous silica and largely crystalline hafnia", "design": {"dopant": "Eu", "codopant": "Ga", "share": 75}, "added_cations_1e14_per_cm2": {"Eu": 1.81, "Ga": 5.44}, "method": "Learned potentials made this structure. NEP89 quenched the two films, and PET-MAD relaxed them, and then, with every mass set to 25 u, melted the middle of the stack at 5000 K, held it at 3200 K for 4.5 ps, cooled it to 1400 K in 9 ps and then to 100 K, and relaxed it. r²SCAN in VASP at 420 eV (PAW, Γ point, dipole correction) then relaxed it for up to 12 steps, towards 0.12 eV/Å. Atoms tagged 0 stayed where the potentials put them, and those tagged 2 moved as one body. A threshold shift is the vacuum step of a blank, which is the same stack with a layer of HfO₂, less this stack's. The learned potential is poor for open 4f shells, so it melted Y in place of Eu, and only the DFT relaxation tells the two apart. There Eu is trivalent, with its 4f electrons held in the core, so their levels are left out of the gap. Our DFT code has no PAW file of Eu, Gd or Yb with 4f in the core, so VASP calculated these cells. The undoped ones are our DFT code's.", "check_against_measurements": "This method missed its check: for six elements, differences between mean shifts were 0.32 V off, where 0.25 was allowed and predicting no change gives 0.44. That supports a large change's direction, and not its size. The other quantities are unchecked. No measured shift was compared for Eu. No measured shift was compared for Ga.", "limits": "There is no silicon channel, gate metal or fixed charge, and the layer was put at the interface by hand. The potentials have no explicit long-range electrostatics. PET-MAD's energies favour large dipoles more than r²SCAN's do, so it probably exaggerates differences between layers. The slab's free faces can set its gap. The melt's height is fixed by an assumed volume for each oxide, which the added thickness mostly repeats.", "note": "This is one small glass. Its step scatters from glass to glass by 0.6 to 1.2 V, depending on the layer, so only the mean of many is a prediction. A state's shares are of its weight inside VASP's PAW spheres, and another division would give other shares.", "zero_of_the_shifts": "The blank only adds HfO₂ to HfO₂, which should shift nothing, yet its vacuum step lies 0.26 ± 0.05 V from that of the stack with no layer, for an unknown cause. So the zero of these shifts is unsure by about that much, and those from the blank were mostly more negative than the measured ones. This layer's mean shift is negative from the blank and positive from the stack with no layer, so the calculation doesn't show which way it moves a threshold.", "threshold_shift_of_all_cells_V": {"mean": -0.096, "standard_error": 0.076, "cells": 128, "mean_from_the_stack_with_no_layer": 0.169}, "r2SCAN": {"vacuum_step_hafnia_less_silica_eV": -0.963, "slab_gap_eV": 3.741, "highest_filled_state_shares": {"O": 0.95, "Si": 0.0, "Hf": 0.05, "Eu": 0.0, "Ga": 0.0}, "lowest_empty_state_shares": {"O": 0.38, "Si": 0.01, "Hf": 0.08, "Eu": 0.04, "Ga": 0.48}, "threshold_shift_V": -0.303, "largest_force_left_eV_per_angstrom": 0.094, "dopants": {"Eu": {"effective_coordination_number": 4.62, "oxygen_bond_angstrom": 2.246, "share_of_its_oxygens_on_Si": 0.4, "share_of_its_oxygens_on_Hf": 0.6}, "Ga": {"effective_coordination_number": 3.89, "oxygen_bond_angstrom": 1.865, "share_of_its_oxygens_on_Si": 0.52, "share_of_its_oxygens_on_Hf": 0.48}}, "Si_O_Si_bridges": 41, "oxygens_on_one_Si": 14, "O_O_bonds": 0}, "structure_from_the_learned_potentials": {"cell_angstrom": [10.5, 10.5, 29.0], "elements": "O O Si O O O O O O Si Si O Si Si Si O O O Si O O O Si O O O Si Si O O Si O O O Si O Si O O Si O O O O O Si O Si O Si Si O O Si Si Si O O O O O Si O O O O Si Si O O O O Hf O O Hf Hf O O Hf O O O Hf O O O O O O O O O Hf O O O Hf Hf O O Hf O Hf O O Hf O Hf O Hf O O O Hf O Hf Hf O O O O O Hf Hf O Hf Hf Hf Hf O O O O O O Hf O O O O Hf O O Eu Ga O O O O O O O O Ga Ga O Ga O O Eu Ga O Ga", "tags": "01111011100000101111101111100001011011100010001001100011011011101101010121122121111122211211222211222111122221212111122222112112111111221122222211111111111111111111", "positions_angstrom": [[4.499, 5.243, 8.148], [1.873, 2.396, 9.843], [4.39, 3.954, 12.078], [6.823, 0.376, 12.285], [0.958, 8.376, 9.448], [5.368, 9.921, 7.978], [4.806, 4.886, 10.799], [8.028, 2.44, 11.317], [5.703, 3.715, 16.184], [0.792, 3.009, 8.799], [7.914, 2.068, 6.524], [8.447, 5.785, 8.658], [2.76, 0.124, 5.784], [0.438, 2.083, 6.014], [7.57, 6.83, 9.582], [2.792, 8.955, 5.371], [8.938, 6.23, 13.584], [9.527, 4.468, 11.919], [10.143, 5.101, 13.255], [8.263, 8.263, 9.346], [9.953, 7.666, 11.692], [0.823, 3.657, 5.629], [2.405, 8.186, 10.184], [6.077, 1.169, 9.958], [9.23, 10.204, 11.107], [8.372, 3.158, 16.13], [1.868, 2.269, 11.478], [3.788, 9.513, 8.172], [1.086, 4.467, 8.08], [6.609, 2.054, 5.519], [2.963, 7.455, 6.201], [5.952, 6.872, 9.418], [4.731, 3.863, 5.894], [5.416, 2.651, 12.022], [4.594, 5.961, 9.605], [4.02, 1.155, 5.366], [2.499, 0.841, 13.915], [7.734, 6.375, 11.154], [2.055, 8.226, 11.794], [8.201, 5.135, 7.201], [9.337, 1.757, 5.771], [6.716, 5.608, 6.632], [0.28, 2.331, 11.9], [8.079, 3.522, 7.228], [2.84, 0.066, 7.403], [6.01, 0.874, 8.394], [2.837, 3.501, 11.9], [5.057, 2.26, 6.052], [9.622, 5.495, 6.43], [9.518, 3.041, 11.164], [6.568, 1.741, 11.377], [3.342, 8.028, 7.678], [1.396, 0.926, 5.324], [5.08, 5.308, 6.619], [0.862, 7.577, 12.626], [6.89, 2.548, 16.166], [7.493, 1.018, 7.715], [1.152, 0.413, 14.708], [4.577, 4.707, 13.472], [1.676, 6.366, 6.218], [3.246, 6.795, 9.986], [8.286, 10.077, 12.396], [9.877, 3.158, 9.596], [4.261, 6.503, 5.821], [3.39, 9.419, 9.754], [9.501, 8.863, 16.138], [0.707, 5.04, 6.568], [8.475, 7.152, 12.326], [0.707, 1.94, 7.596], [2.353, 0.942, 12.25], [5.08, 1.998, 7.665], [8.884, 0.032, 13.796], [9.099, 4.743, 22.137], [5.631, 10.316, 19.96], [5.297, 6.262, 15.775], [3.847, 2.156, 23.243], [7.347, 2.157, 23.245], [3.999, 7.78, 18.061], [5.596, 6.105, 23.618], [2.147, 8.984, 18.276], [2.093, 10.305, 20.008], [7.415, 10.17, 18.06], [9.078, 10.364, 19.992], [9.152, 9.055, 18.17], [0.343, 8.879, 21.861], [9.1, 3.301, 23.667], [3.847, 8.878, 21.858], [3.788, 10.422, 14.149], [5.573, 2.316, 19.917], [3.851, 6.157, 21.659], [6.706, 2.138, 17.755], [2.149, 7.586, 19.759], [7.341, 8.877, 21.86], [9.092, 9.991, 22.144], [7.345, 6.159, 21.659], [9.092, 0.857, 23.617], [2.08, 5.034, 19.967], [0.349, 6.431, 19.571], [5.595, 9.995, 22.147], [7.351, 3.628, 21.851], [2.096, 3.298, 23.66], [0.276, 1.14, 19.535], [2.685, 2.369, 14.471], [5.466, 3.712, 18.451], [9.167, 5.052, 19.837], [0.347, 6.159, 21.658], [5.6, 4.745, 22.136], [5.596, 0.86, 23.624], [0.344, 7.402, 23.247], [0.388, 10.309, 18.057], [3.845, 7.403, 23.247], [0.525, 5.278, 17.88], [9.091, 8.547, 23.672], [5.616, 5.048, 20.066], [9.312, 4.035, 17.652], [5.71, 7.585, 19.815], [7.399, 6.376, 19.574], [0.345, 2.155, 23.241], [2.095, 6.103, 23.614], [3.849, 3.627, 21.849], [2.095, 0.856, 23.614], [0.343, 0.908, 21.658], [3.806, 2.588, 18.015], [7.33, 1.144, 19.483], [7.342, 7.402, 23.248], [7.182, 4.931, 18.059], [2.21, 3.92, 18.164], [2.095, 9.99, 22.142], [5.659, 9.056, 18.307], [3.929, 6.458, 19.624], [7.248, 7.608, 17.79], [9.142, 2.333, 19.02], [1.882, 2.348, 19.518], [0.377, 7.804, 18.02], [3.853, 0.908, 21.66], [2.095, 8.546, 23.67], [3.766, 1.177, 19.518], [3.83, 10.263, 18.093], [7.342, 0.908, 21.661], [0.347, 3.628, 21.847], [5.592, 8.55, 23.676], [2.099, 4.742, 22.136], [9.096, 6.105, 23.616], [5.598, 3.303, 23.662], [0.296, 6.938, 15.998], [7.074, 6.182, 16.557], [2.315, 8.023, 16.246], [0.041, 4.263, 14.538], [2.641, 4.578, 16.003], [0.645, 2.974, 17.029], [3.945, 5.11, 18.152], [6.546, 1.429, 15.124], [7.693, 8.525, 12.713], [5.444, 8.962, 16.164], [9.822, 8.814, 10.062], [4.105, 7.685, 16.166], [0.99, 5.986, 12.903], [1.403, 3.296, 15.33], [8.885, 5.835, 16.437], [0.5, 8.241, 14.028], [5.817, 10.172, 14.414], [10.249, 9.835, 14.77], [9.052, 7.62, 19.683], [4.358, 4.609, 15.259]]}, "structure_after_r2SCAN": {"cell_angstrom": [10.5, 10.5, 29.0], "elements": "O O Si O O O O O O Si Si O Si Si Si O O O Si O O O Si O O O Si Si O O Si O O O Si O Si O O Si O O O O O Si O Si O Si Si O O Si Si Si O O O O O Si O O O O Si Si O O O O Hf O O Hf Hf O O Hf O O O Hf O O O O O O O O O Hf O O O Hf Hf O O Hf O Hf O O Hf O Hf O Hf O O O Hf O Hf Hf O O O O O Hf Hf O Hf Hf Hf Hf O O O O O O Hf O O O O Hf O O Eu Ga O O O O O O O O Ga Ga O Ga O O Eu Ga O Ga", "tags": "01111011100000101111101111100001011011100010001001100011011011101101010121122121111122211211222211222111122221212111122222112112111111221122222211111111111111111111", "positions_angstrom": [[4.499, 5.243, 8.148], [1.916, 2.426, 9.825], [4.513, 3.953, 12.104], [6.969, 0.368, 12.243], [1.059, 8.326, 9.453], [5.368, 9.921, 7.978], [4.92, 4.855, 10.794], [8.117, 2.476, 11.359], [6.032, 3.949, 16.278], [0.792, 3.009, 8.799], [7.914, 2.068, 6.524], [8.447, 5.785, 8.658], [2.76, 0.124, 5.784], [0.438, 2.083, 6.014], [7.63, 6.824, 9.627], [2.792, 8.955, 5.371], [9.086, 6.231, 13.625], [9.706, 4.46, 12.003], [10.317, 5.117, 13.334], [8.336, 8.253, 9.408], [10.082, 7.628, 11.696], [0.823, 3.657, 5.629], [2.499, 8.176, 10.207], [6.148, 1.198, 9.952], [9.388, 10.199, 11.121], [8.678, 3.282, 16.264], [1.978, 2.295, 11.462], [3.788, 9.513, 8.172], [1.086, 4.467, 8.08], [6.609, 2.054, 5.519], [2.963, 7.455, 6.201], [6.019, 6.858, 9.44], [4.731, 3.863, 5.894], [5.514, 2.631, 12.044], [4.671, 5.938, 9.618], [4.02, 1.155, 5.366], [2.684, 0.917, 13.907], [7.837, 6.347, 11.191], [2.168, 8.261, 11.813], [8.201, 5.135, 7.201], [9.337, 1.757, 5.771], [6.716, 5.608, 6.632], [0.392, 2.302, 11.901], [8.079, 3.522, 7.228], [2.84, 0.066, 7.403], [6.01, 0.874, 8.394], [2.952, 3.53, 11.884], [5.057, 2.26, 6.052], [9.622, 5.495, 6.43], [9.62, 3.05, 11.22], [6.671, 1.745, 11.374], [3.342, 8.028, 7.678], [1.396, 0.926, 5.324], [5.08, 5.308, 6.619], [0.979, 7.612, 12.646], [7.173, 2.727, 16.26], [7.493, 1.018, 7.715], [1.315, 0.517, 14.675], [4.749, 4.726, 13.489], [1.676, 6.366, 6.218], [3.351, 6.798, 10.027], [8.426, 10.071, 12.393], [9.914, 3.174, 9.635], [4.261, 6.503, 5.821], [3.445, 9.431, 9.759], [9.763, 9.032, 16.227], [0.707, 5.04, 6.568], [8.61, 7.125, 12.352], [0.707, 1.94, 7.596], [2.519, 0.992, 12.242], [5.08, 1.998, 7.665], [8.979, 0.054, 13.808], [9.404, 5.017, 22.206], [5.922, 10.555, 20.032], [5.566, 6.434, 15.786], [4.153, 2.43, 23.311], [7.653, 2.431, 23.313], [4.297, 7.964, 18.141], [5.902, 6.379, 23.686], [2.442, 9.19, 18.353], [2.388, 10.544, 20.081], [7.721, 10.332, 18.186], [9.399, 10.602, 20.072], [9.486, 9.282, 18.247], [0.649, 9.153, 21.93], [9.405, 3.574, 23.735], [4.152, 9.152, 21.927], [3.977, 10.5, 14.142], [5.888, 2.551, 20.016], [4.156, 6.431, 21.728], [6.95, 2.291, 17.837], [2.45, 7.811, 19.826], [7.647, 9.151, 21.928], [9.397, 10.265, 22.213], [7.65, 6.432, 21.728], [9.398, 1.131, 23.686], [2.387, 5.272, 20.042], [0.642, 6.646, 19.646], [5.9, 10.269, 22.216], [7.657, 3.902, 21.92], [2.402, 3.572, 23.729], [0.586, 1.359, 19.612], [2.903, 2.437, 14.477], [5.761, 3.916, 18.554], [9.464, 5.299, 19.94], [0.653, 6.433, 21.726], [5.905, 5.019, 22.204], [5.901, 1.134, 23.692], [0.649, 7.676, 23.316], [0.699, 10.506, 18.145], [4.151, 7.677, 23.316], [0.819, 5.45, 17.988], [9.397, 8.82, 23.74], [5.908, 5.289, 20.136], [9.611, 4.2, 17.751], [6.002, 7.82, 19.909], [7.685, 6.594, 19.646], [0.651, 2.429, 23.31], [2.4, 6.377, 23.682], [4.155, 3.901, 21.918], [2.401, 1.13, 23.683], [0.649, 1.182, 21.727], [4.112, 2.785, 18.116], [7.624, 1.35, 19.563], [7.647, 7.676, 23.317], [7.496, 5.081, 18.181], [2.513, 4.112, 18.251], [2.4, 10.264, 22.211], [5.955, 9.248, 18.398], [4.22, 6.669, 19.694], [7.468, 7.741, 17.85], [9.432, 2.544, 19.106], [2.179, 2.573, 19.599], [0.683, 8.002, 18.103], [4.158, 1.182, 21.729], [2.4, 8.82, 23.739], [4.081, 1.383, 19.6], [4.126, 10.45, 18.199], [7.648, 1.182, 21.73], [0.653, 3.902, 21.916], [5.898, 8.823, 23.745], [2.404, 5.016, 22.204], [9.401, 6.379, 23.684], [5.903, 3.576, 23.731], [0.595, 7.061, 16.064], [7.337, 6.298, 16.634], [2.609, 8.237, 16.321], [0.278, 4.312, 14.616], [2.934, 4.685, 16.065], [0.956, 3.141, 17.132], [4.237, 5.301, 18.232], [6.776, 1.666, 15.172], [7.858, 8.518, 12.715], [5.718, 9.156, 16.273], [9.93, 8.792, 10.068], [4.397, 7.857, 16.253], [1.144, 6.036, 12.967], [1.683, 3.388, 15.405], [9.159, 5.957, 16.522], [0.622, 8.323, 14.025], [6.054, 10.339, 14.473], [10.411, 9.937, 14.763], [9.33, 7.842, 19.716], [4.647, 4.76, 15.305]]}, "run_times": ["melt and quench of 2 cells with the learned potential PET-MAD, 64 runs (164 atoms): 3,142 to 5,667 s each on 4 vCPUs (AMD EPYC).", "r²SCAN relaxation in VASP, 128 runs (164 atoms): 1,102 to 7,473 s each on 16 vCPUs (AMD EPYC, Intel Xeon).", "HSE06 single point in VASP, 4 runs (164 atoms): 1,458 to 1,995 s each on 16 vCPUs (AMD EPYC, Intel Xeon)."]}